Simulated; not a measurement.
{"formula": "Na3Mn2CrSe6", "space_group": "C2/m", "property": "electric field gradients and quadrupole couplings", "method": {"name": "r²SCAN", "program": "dft", "known_error": "In our tests on 74 crystals, none a known magnet or with a U, 83 quadrupole couplings lay typically 10% from the measured ones, but small ones can be far off, and in four salts with nearly degenerate d orbitals Fe's Mössbauer splittings were mostly 1.6 to 3 times too large."}, "notes": ["The gradients are for atoms at rest. Vzz is the tensor's principal value of largest size. A coupling is the size of eQVzz/h, for the isotope's tabulated quadrupole moment Q (Stone, IAEA, INDC(NDS)-0833, 2021). A site's number counts its element's sites in the structure's order.", "The gradients are those of the magnetic state, whose order, uneven filling of the orbitals or slight distortion can give a site a gradient or an asymmetry that the structure's symmetry forbids. Where it makes a site's atoms differ, the largest is given. An NQR line leaves out the hyperfine field of that order, which would split it.", "The remaining notes are on the crystal's structure and ground state.", "Without a U, r²SCAN can turn an insulating sulfide or selenide with moments into a metal, as r²SCAN did GaV₄S₈ in our tests, though most such metals had no gap in HSE06 either.", "r²SCAN can give a metal moments that are too large, or that the real one lacks, and can choose the wrong order."], "caution": "Some of these results are doubtful; see the notes after them.", "structure": {"cell": {"a": 6.555, "b": 11.356, "c": 7.169, "beta": 107.8}, "sites": [["Na", "2a", 0, 0, 0], ["Na", "4g", 0, 0.3308, 0], ["Mn", "4h", 0, 0.1663, 0.5], ["Cr", "2d", 0, 0.5, 0.5], ["Se", "4i", 0.2421, 0, 0.7055], ["Se", "8j", 0.2318, 0.3367, 0.7057]], "relaxed_in": "r²SCAN", "starting_structure": "a calculated one from the Alexandria database"}, "values": {"sites": {"Na1": {"Vzz_1e21_V_per_m2": -0.47, "asymmetry": 0.26, "Vzz_axis": "at 40° to its shortest bond (to Se)", "isotope": "23Na", "quadrupole_coupling_size_MHz": 1.19, "highest_NQR_line_MHz": 0.604}, "Na2": {"Vzz_1e21_V_per_m2": -0.41, "asymmetry": 0.03, "Vzz_axis": "at 36° to its shortest bond (to Se)", "isotope": "23Na", "quadrupole_coupling_size_MHz": 1.04, "highest_NQR_line_MHz": 0.52}, "Mn": {"Vzz_1e21_V_per_m2": 0.57, "asymmetry": 0.08, "isotope": "55Mn", "quadrupole_coupling_size_MHz": 4.54, "highest_NQR_line_MHz": 1.36}, "Cr": {"Vzz_1e21_V_per_m2": 0.54, "asymmetry": 0.06, "isotope": "53Cr", "quadrupole_coupling_size_MHz": 1.96, "highest_NQR_line_MHz": 0.979}, "Se1": {"Vzz_1e21_V_per_m2": -3.74, "asymmetry": 0.1}, "Se2": {"Vzz_1e21_V_per_m2": -3.92, "asymmetry": 0.63}}}, "ground_state": {"method": "r²SCAN", "program": "dft", "energy_above_hull_meV_per_atom": 6, "magnetic_order": "ferromagnetic"}, "notes_on_the_results": {"notes": ["At Mn, Cr, Se1 and Se2, a coarser mesh of k-points may change the gradient by up to a quarter, or by 0.04 × 10²¹ V/m² where it is small."]}, "run_times": {"this_property": ["r²SCAN single point with electric field gradients, 2 runs (12 atoms, spin-polarised): 80 s (384 k-points) and 3.3 min (800 k-points) on 16 vCPUs (Intel Xeon)."]}}